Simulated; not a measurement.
{"formula": "C3H4N2S", "space_group": "Pbca", "property": "effective masses", "method": {"name": "r²SCAN+rVV10 without spin–orbit coupling or phonons, as the bare bands' conductivity masses, averaged over each edge's carriers at 300 K", "program": "The DFT code and BoltzTraP2 26.3.1"}, "notes": ["A carrier's mass is the harmonic mean over directions.", "The distance to the next band is the least at one k-point, among the states within 0.1 eV of the edge.", "The remaining notes are on the crystal's structure and ground state.", "In a crystal of molecules, the gap in r²SCAN+rVV10 was typically 35 to 45% narrower than by G₀W₀ in our tests."], "caution": "Some of these results are doubtful; see the notes after them.", "values": {"electron_mass_mₑ": 2.9, "electron_masses_by_direction_mₑ": {"along c": 1.8, "along a": 3.9, "along b": 4.3}, "electron_density_of_states_mass_mₑ": 2.9, "effective_density_of_conduction_states_at_300_K_per_cm3": 1.2e+20, "conduction_bottom_at": "Γ", "distance_to_the_next_conduction_band_eV": 0.0, "hole_mass_mₑ": 5.4, "hole_masses_by_direction_mₑ": {"along b": 3.2, "along c": 7.5, "along a": 9.4}, "hole_density_of_states_mass_mₑ": 4.9, "effective_density_of_valence_states_at_300_K_per_cm3": 2.7e+20, "valence_top_at": "Γ", "distance_to_the_next_valence_band_eV": 0.0}, "structure": {"cell": {"a": 5.701, "b": 15.077, "c": 9.525}, "sites": [["C", "8c", 0.0085, 0.1984, 0.0545], ["C", "8c", 0.1735, 0.1557, 0.1311], ["C", "8c", 0.2009, 0.0727, 0.9396], ["H", "8c", 0.096, 0.7553, 0.4176], ["H", "8c", 0.0875, 0.0309, 0.3848], ["H", "8c", 0.2226, 0.1731, 0.2374], ["H", "8c", 0.2107, 0.0006, 0.7556], ["N", "8c", 0.2164, 0.5852, 0.0677], ["N", "8c", 0.2236, 0.5087, 0.8533], ["S", "8c", 0.0183, 0.6485, 0.6083]], "relaxed_in": "r²SCAN+rVV10", "starting_structure": "a measured one from the Crystallography Open Database"}, "ground_state": {"method": "r²SCAN+rVV10", "program": "dft", "energy_above_hull_meV_per_atom": 178, "magnetic_order": "none"}, "notes_on_the_results": {"on_the_method": {"known_error": "We have no test on crystals of molecules or on bands as narrow as its holes', whose masses depend strongly on the functional, and whose real carriers often hop as small polarons."}}, "run_times": {"this_property": ["r²SCAN+rVV10 single point with band energies, 6 runs (80 atoms, 12 k-points): from 8 s (bands at 18 k-points) to 2.9 min (bands at 320 k-points) on 16 vCPUs, summing to 7.9 min.", "BoltzTraP2, band interpolation and Boltzmann transport (80 atoms, 14 bands, 314 irreducible k-points): 5 s on 4 vCPUs (AMD EPYC).", "Together these used 2.1 vCPU-hours."]}}